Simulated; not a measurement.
{"formula": "NpSe2Br2", "space_group": "C2/m", "property": "Bader charges", "method": {"name": "r²SCAN+rVV10, with Bader's analysis of the density", "program": "our DFT code", "known_error": "In our tests on over 100 crystals, our DFT code's and VASP's mean charges of an element differed by 0.01 e in the median, and by about 0.3 e at most, in perchlorates, where our DFT code's match a calculation with all the electrons."}, "notes": ["A Bader charge is not an oxidation state: in a salt it's usually smaller, and in an alloy it also counts how the atoms share the space.", "Our own script averages the atoms' charges, and gives any maximum of the density on a bond between two like atoms of a non-metal or metalloid to those atoms.", "The values leave out spin–orbit coupling.", "The remaining notes are on the crystal's structure and ground state.", "A partly filled 5f shell has several states in r²SCAN, and a calculation can end in one that is up to 0.1 eV per atom above the lowest, with another gap and another ranking of the magnetic orders.", "The ground state's moments on neptunium are the spins alone, without the orbital moments that spin–orbit coupling brings. The real moments on neptunium, and their order, may be quite different, or they may vanish.", "r²SCAN puts the filled 5f levels of neptunium too high and the empty ones too low, so the real gap may be much wider than r²SCAN's, as it was by 1.5 to 2 eV in our tests of three dioxides.", "r²SCAN+rVV10 can choose the wrong magnetic order, or give one to a crystal that really has none."], "caution": "The crystal's structure or ground state is in some doubt; see the notes after the results.", "values": {"mean_charges_e": {"Np": 1.96, "Se": -0.37, "Br": -0.61}, "mean_basin_volumes_Å3": {"Np": 19.5, "Se": 31.7, "Br": 34.7}}, "structure": {"cell": {"a": 7.013, "b": 13.457, "c": 7.066, "beta": 112.85}, "sites": [["Np", "4g", 0, 0.1462, 0], ["Se", "4i", 0.1321, 0, 0.332], ["Se", "4i", 0.3347, 0, 0.1395], ["Br", "8j", 0.2676, 0.2977, 0.2492]], "relaxed_in": "r²SCAN+rVV10", "starting_structure": "a calculated one from the Alexandria database"}, "ground_state": {"method": "r²SCAN+rVV10", "program": "our DFT code", "energy_above_hull_meV_per_atom": 49, "magnetic_order": "antiferromagnetic"}, "notes_on_the_results": {"notes": ["The remaining notes are on the crystal's structure and ground state.", "The crystal's relaxation moved far from the starting structure.", "In its magnetic order, a distortion shifts atoms by up to 0.04 Å, which is averaged out in the structure that is given."]}, "run_times": {"this_property": ["Our DFT code, r²SCAN+rVV10 single point with Bader charges (20 atoms, 84 k-points, spin-polarised): 10 min on 16 vCPUs (Intel Xeon)."]}}